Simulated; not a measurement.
{"formula": "Cr5Rh6Al", "space_group": "Immm", "property": "plasma frequency and Fermi velocity", "method": {"name": "r²SCAN", "program": "The DFT code and BoltzTraP2 26.3.1", "known_error": "In our tests on 28 metals, its plasma frequencies missed the measured ones by 13% in the median and were mostly too high, most of all in the magnets Fe and FeSn, at 1.7 and 2.6 times the measured."}, "notes": ["BoltzTraP2 interpolated the bands from 5362 irreducible k-points. The sums over the Fermi surface are at 300 K, without spin–orbit coupling. The plasma frequency is Drude's, unscreened. All electrons are taken to have one mean free path λ, which isn't calculated. Correlations that make electrons heavier are left out.", "These are the figures of the magnetic order that is given, and can change much with that order.", "The remaining notes are on the crystal's structure and ground state.", "r²SCAN puts the magnetic metals Cr, Fe and Co too low in energy beside many of their compounds, so one that has been made can seem unstable, most of all where that element is among its competing phases.", "r²SCAN can give a metal moments that are too large, or that the real one lacks, and can choose the wrong order.", "r²SCAN's large moments on Cr made several metals' volumes over 5% too large in our tests."], "structure": {"cell": {"a": 3.974, "b": 6.937, "c": 11.827}, "sites": [["Cr", "2a", 0, 0, 0], ["Cr", "4i", 0, 0, 0.3188], ["Cr", "4j", 0.5, 0, 0.154], ["Rh", "4h", 0, 0.2244, 0.5], ["Rh", "8l", 0, 0.2632, 0.1666], ["Al", "2d", 0.5, 0, 0.5]], "relaxed_in": "r²SCAN", "starting_structure": "a calculated one from the Alexandria database"}, "values": {"plasma_frequency_eV": 2.81, "rms_fermi_velocity_1e5_m_per_s": 2.28, "resistivity_times_mean_free_path_1e-16_ohm_m2": 15.8, "lowest_plasma_frequency_eV": 2.47, "highest_plasma_frequency_eV": 3.07, "resistivity_times_mean_free_path_along_best_axis_1e-16_ohm_m2": 13.1, "resistivity_times_mean_free_path_along_worst_axis_1e-16_ohm_m2": 22.0}, "ground_state": {"method": "r²SCAN", "program": "dft", "energy_above_hull_meV_per_atom": 35, "magnetic_order": "antiferromagnetic"}, "notes_on_the_results": {"notes": ["The plasma frequency is 3.07 eV along a, 2.86 along b and 2.47 along c, with a root mean square of 2.81. On their own k-mesh, these sums have 0.79 states per eV and atom at the Fermi level.", "The resistivity times λ is 13.1 × 10⁻¹⁶ Ω m² along a, 14.6 along b and 22.0 along c, with a harmonic mean of 15.8."]}, "run_times": {"this_property": ["r²SCAN single point with band energies, 48 runs (24 atoms, 288 k-points, spin-polarised): from 51 s (bands at 154 k-points) to 5.0 min (bands at 244 k-points) on 16 vCPUs, summing to 2.2 h.", "BoltzTraP2, band interpolation and Boltzmann transport, 5 runs (24 atoms): from 7 s (38 bands, 120 irreducible k-points) to 42 s (38 bands, 1,938 irreducible k-points) on 4 vCPUs (AMD EPYC), summing to 82 s.", "BoltzTraP2, band interpolation and Boltzmann transport (24 atoms, 38 bands, 5,362 irreducible k-points): 2.5 min on 32 vCPUs (AMD EPYC).", "Together these used 37 vCPU-hours."]}}